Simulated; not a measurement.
{"formula": "Cs3Ag(SeO4)2", "space_group": "P-3m1", "property": "spin–orbit splittings at the band edges", "method": {"name": "r²SCAN with spin–orbit coupling", "program": "dft", "known_error": "In our tests on 11 semiconductors with no atom heavier than tellurium, r²SCAN's split-off energies were typically 5% under the measured ones (in Carrier and Wei, arXiv:cond-mat/0403409), while its gaps are usually too narrow, and its spin splittings have had only one test against measurement (Sakano et al., arXiv:1205.3005)."}, "notes": ["The bands, and so the gap, were made self-consistent with spin–orbit coupling, with no atom moved.", "The crystal has an inversion, which with time reversal keeps every level twofold, so no band's spins are split.", "The remaining notes are on the crystal's structure and ground state.", "r²SCAN puts Cu's and Ag's filled d levels too high, so such a compound's gap is typically 0.8 to 1.5 eV too narrow, and can close."], "structure": {"cell": {"a": 6.238, "c": 8.164}, "sites": [["Cs", "1a", 0, 0, 0], ["Cs", "2d", "1/3", "2/3", 0.3155], ["Ag", "1b", 0, 0, 0.5], ["Se", "2d", "1/3", "2/3", 0.7538], ["O", "2d", "1/3", "2/3", 0.9541], ["O", "6i", 0.1889, 0.8111, 0.6838]], "relaxed_in": "r²SCAN", "starting_structure": "a calculated one from the Alexandria database"}, "values": {"r²SCAN_gap_without_the_coupling_eV": 3.11, "r²SCAN_gap_with_the_coupling_eV": 3.05, "valence_top_at": "A", "conduction_bottom_at": "Γ", "valence_spin_splitting_meV": 0, "valence_spin_splitting_coefficient_α_eV_Å": 0, "conduction_spin_splitting_meV": 0, "conduction_spin_splitting_coefficient_α_eV_Å": 0}, "ground_state": {"method": "r²SCAN", "program": "dft", "energy_above_hull_meV_per_atom": 29, "magnetic_order": "none"}, "notes_on_the_results": {"notes": ["Without the coupling, neither edge is a threefold level that lies clear of the other bands, so no split-off energy is given."]}, "run_times": {"this_property": ["r²SCAN+SOC single point with band energies (14 atoms, 36 k-points, with a search for the band edges over many further k-points): 11 s on 16 vCPUs (Intel Xeon)."]}}